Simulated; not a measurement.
{"formula": "ZnV2O6", "space_group": "C2/m", "property": "Bader charges", "method": {"name": "r²SCAN, with Bader's analysis of the density", "program": "our DFT code", "known_error": "In our tests on over 100 crystals, our DFT code's and VASP's mean charges of an element differed by 0.01 e in the median, and by about 0.3 e at most, in perchlorates, where our DFT code's match a calculation with all the electrons."}, "notes": ["Sites are numbered by element in the order of the structure's list, and are given only where an element's atoms differ by 0.05 e or more.", "A Bader charge is not an oxidation state: in a salt it's usually smaller, and in an alloy it also counts how the atoms share the space.", "Our own script averages the atoms' charges, and gives any maximum of the density on a bond between two like atoms of a non-metal or metalloid to those atoms.", "The remaining notes are on the crystal's structure and ground state.", "A measured crystal that otherwise matches it is reported with a distortion to a lower symmetry, which the calculated one lacks.", "In our tests on thirteen oxides of pentavalent V, the gap in r²SCAN was from 13% narrower than the measured one to 30% wider, and more often wider."], "values": {"mean_charges_e": {"Zn": 1.46, "V": 2.32, "O": -1.02}, "charges_of_unlike_sites_e": {"O1": -0.98, "O2": -1.1, "O3": -0.97}, "mean_basin_volumes_Å3": {"Zn": 9.1, "V": 6.7, "O": 12.9}}, "structure": {"cell": {"a": 9.265, "b": 3.478, "c": 6.633, "beta": 110.35}, "sites": [["Zn", "2a", 0, 0, 0], ["V", "4i", 0.1958, 0, 0.6607], ["O", "4i", 0.0379, 0, 0.7276], ["O", "4i", 0.3059, 0, 0.4325], ["O", "4i", 0.3458, 0, 0.8888]], "relaxed_in": "r²SCAN", "starting_structure": "a measured one from the Crystallography Open Database"}, "ground_state": {"method": "r²SCAN", "program": "our DFT code", "energy_above_hull_meV_per_atom": 4, "magnetic_order": "none"}, "notes_on_the_results": {"notes": ["The remaining notes are on the crystal's structure and ground state.", "The crystal's relaxation began in space group C2 with 9 atoms in the primitive cell, and ended within 0.03 Å of the higher symmetry of space group C2/m."]}, "run_times": {"this_property": ["Our DFT code, r²SCAN single point with Bader charges (9 atoms, 480 k-points): 27 s on 4 vCPUs (AMD EPYC)."]}}